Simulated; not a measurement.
{"formula": "PtSb2", "space_group": "Pa-3", "property": "the elastic constants, and the bulk, shear and Young's moduli, in HSE06", "method": {"name": "small strains in HSE06, starting from the crystal as relaxed in HSE06", "program": "dft", "run_in": "HSE06", "as_run": ["The DFT code strained the relaxed crystal in HSE06. Its stresses are corrected for a coarse k-mesh by runs of r²SCAN. r²SCAN has next to no gap there, so that correction is rough."], "in_general": "The crystal is relaxed in HSE06, with D3 dispersion if its ground state is in HSE06+D3 or has layers, chains or molecules, and strained slightly along each independent direction, in its magnetic order. Each cell's atoms are relaxed on a coarse k-mesh, and r²SCAN's change of stress on a fine one corrects for that, except in magnetic, correlated or nearly gapless insulators. The moduli are Hill's means at 0 K. The DFT code relaxes the crystal and each strained cell's atoms, and gives the stresses. Our own scripts combine them and fit the constants."}, "caution": "Some of these results are doubtful; see the notes after them.", "structure": {"cell": {"a": 6.464}, "sites": [["Pt", "4a", 0, 0, 0], ["Sb", "8c", 0.3755, 0.3755, 0.3755]], "relaxed_in": "HSE06", "starting_structure": "a measured one from the Crystallography Open Database"}, "values": {"bulk_modulus_in_HSE06_in_GPa": 124, "shear_modulus_in_HSE06_in_GPa": 75, "Young's_modulus_in_HSE06_in_GPa": 187}, "notes_on_the_results": {"notes": ["The DFT code strained the relaxed crystal in HSE06. Its stresses are corrected for a coarse k-mesh by runs of r²SCAN. r²SCAN has next to no gap there, so that correction is rough.", "Elastic constants in GPa (atoms relaxed under strains of about 2%): C₁₁ = 259, C₁₂ = 56.5, C₄₄ = 60.8.", "A polycrystal, by Hill's mean: bulk modulus 124 GPa, shear modulus 74.7 GPa, Young's modulus 187 GPa, Poisson's ratio 0.25.", "With 54 k-points on the coarse mesh in place of 32, the bulk and shear moduli are 124 and 75.1 GPa, and single strains' stiffnesses move by up to 1%.", "Held at the hybrid's lattice and not its own, and with its atoms relaxed, r²SCAN gives a bulk modulus of 129 GPa and a shear modulus of 73.8 GPa."], "on_the_method": {"caveats": ["With 54 k-points on the coarse mesh in place of 32, the bulk and shear moduli are 124 and 75.1 GPa, and single strains' stiffnesses move by up to 1%."]}}, "run_times": {"this_calculation": ["r²SCAN relaxation in a fixed cell for the elastic constants, 3 runs (12 atoms, 9×9×9 k-mesh): from 26 s (3 steps) to 5.4 min (4 steps) on 16 vCPUs (Intel Xeon), summing to 9.2 min.", "HSE06 relaxation in a fixed cell for the elastic constants, 2 runs (12 atoms, 32 k-points, 3 steps): 2.8 to 3.0 min each on 16 vCPUs (Intel Xeon).", "r²SCAN single point for the elastic constants, 4 runs (12 atoms): from 6 s (54 k-points) to 9 s (32 k-points) on 4 vCPUs, summing to 29 s.", "r²SCAN single point for the elastic constants, 2 runs (12 atoms, 9×9×9 k-mesh): 55 to 56 s each on 16 vCPUs (AMD EPYC).", "HSE06 single point for the elastic constants, 2 runs (12 atoms, 54 k-points): 85 to 92 s each on 16 vCPUs (AMD EPYC).", "Together these used 5.3 vCPU-hours."]}}